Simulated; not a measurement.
{"material": "amorphous SiO₂/largely crystalline HfO₂ with an oxide layer of 75% V and 25% Sn", "family": "dipole layers between amorphous silica and largely crystalline hafnia", "design": {"dopant": "Sn", "codopant": "V", "share": 75}, "added_cations_1e14_per_cm2": {"Sn": 1.81, "V": 5.44}, "method": "Learned potentials made this structure. NEP89 quenched the two films, and PET-MAD relaxed them, and then, with every mass set to 25 u, melted the middle of the stack at 5000 K, held it at 3200 K for 4.5 ps, cooled it to 1400 K in 9 ps and then to 100 K, and relaxed it. r²SCAN at 500 eV (PAW, Γ point, dipole correction) then relaxed it for up to 12 steps, towards 0.12 eV/Å. Atoms tagged 0 stayed where the potentials put them, and those tagged 2 moved as one body. The undoped stacks' and crystalline oxides' values were calculated beforehand in the DFT code, with the same PAW files. A threshold shift is the vacuum step of a blank, which is the same stack with a layer of HfO₂, less this stack's.", "check_against_measurements": "This method missed its check: for six elements, differences between mean shifts were 0.32 V off, where 0.25 was allowed and predicting no change gives 0.44. That supports a large change's direction, and not its size. The other quantities are unchecked. No measured shift was compared for Sn. No measured shift was compared for V.", "limits": "There is no silicon channel, gate metal or fixed charge, and the layer was put at the interface by hand. The potentials have no explicit long-range electrostatics. PET-MAD's energies favour large dipoles more than r²SCAN's do, so it probably exaggerates differences between layers. The slab's free faces can set its gap. The melt's height is fixed by an assumed volume for each oxide, which the added thickness mostly repeats.", "note": "This is one small glass. Its step scatters from glass to glass by 0.6 to 1.2 V, depending on the layer, so only the mean of many is a prediction. A state's shares are as the DFT code divides it among the atoms, and another division would give other shares.", "zero_of_the_shifts": "The blank only adds HfO₂ to HfO₂, which should shift nothing, yet its vacuum step lies 0.26 ± 0.05 V from that of the stack with no layer, for an unknown cause. So the zero of these shifts is unsure by about that much, and those from the blank were mostly more negative than the measured ones. This layer's mean shift is negative from the blank and positive from the stack with no layer, so the calculation doesn't show which way it moves a threshold.", "threshold_shift_of_all_cells_V": {"mean": -0.144, "standard_error": 0.078, "cells": 119, "mean_from_the_stack_with_no_layer": 0.134}, "r2SCAN": {"vacuum_step_hafnia_less_silica_eV": -1.623, "slab_gap_eV": 1.593, "highest_filled_state_shares": {"Si": 0.0, "O": 0.94, "Hf": 0.06, "V": 0.0, "Sn": 0.0}, "lowest_empty_state_shares": {"Si": 0.0, "O": 0.25, "Hf": 0.02, "V": 0.73, "Sn": 0.01}, "threshold_shift_V": 0.462, "largest_force_left_eV_per_angstrom": 1.635, "dopants": {"Sn": {"effective_coordination_number": 5.05, "oxygen_bond_angstrom": 2.03, "share_of_its_oxygens_on_Si": 0.27, "share_of_its_oxygens_on_Hf": 0.55}, "V": {"effective_coordination_number": 3.82, "oxygen_bond_angstrom": 1.728, "share_of_its_oxygens_on_Si": 0.04, "share_of_its_oxygens_on_Hf": 0.68}}, "Si_O_Si_bridges": 46, "oxygens_on_one_Si": 4, "O_O_bonds": 0}, "structure_from_the_learned_potentials": {"cell_angstrom": [10.5, 10.5, 30.0], "elements": "Si Si O O Si O Si O Si Si O O O O O O Si O O Si O O Si O O O O O Si O O O O Si O O Si Si O O Si O Si Si O O Si Si O O O O O O Si O O O O O O O Si O O Si O Si Si O O Si O O O O O O Hf O Hf O O O Hf O O O O O O O Hf O O Hf O O O Hf O Hf Hf Hf Hf O Hf O Hf Hf O Hf O O O O O Hf O O Hf Hf O O Hf Hf O O O O O O O O O Hf Hf O O O Hf O Hf Hf O V O O O V V V O O O V O O Sn O O O O Sn O O V O O O O", "tags": "010100001110000111011110010011111110011000011100010101100011100111101110222111122111211111221222111121221221211221212112212121111211122211211112111111111111111111111111111", "positions_angstrom": [[4.026, 0.804, 6.143], [8.551, 4.436, 13.236], [7.85, 9.579, 5.297], [0.995, 8.059, 11.06], [6.425, 9.243, 6.055], [7.815, 1.216, 8.511], [9.622, 6.257, 5.972], [5.628, 2.714, 8.79], [4.57, 7.838, 11.959], [2.764, 2.494, 10.691], [1.574, 5.596, 11.549], [0.784, 2.546, 5.452], [5.471, 4.987, 5.504], [0.204, 5.222, 5.272], [9.85, 6.064, 7.591], [7.935, 6.395, 10.019], [7.171, 2.511, 9.236], [1.881, 10.063, 9.7], [6.724, 6.075, 7.564], [7.122, 5.433, 9.001], [10.476, 4.457, 9.792], [3.676, 3.777, 10.308], [0.586, 4.337, 11.31], [9.876, 7.841, 5.625], [8.093, 5.905, 5.463], [6.066, 7.54, 11.453], [2.8, 4.302, 5.392], [1.184, 4.244, 7.465], [7.556, 6.92, 11.533], [7.165, 2.273, 10.828], [1.565, 6.372, 9.068], [2.291, 2.005, 9.226], [7.757, 2.99, 13.215], [4.708, 4.023, 9.096], [5.675, 5.17, 9.691], [3.598, 0.368, 7.677], [8.024, 10.09, 8.421], [1.952, 6.849, 10.596], [8.517, 8.177, 11.977], [4.524, 2.376, 5.987], [1.084, 0.961, 5.755], [5.212, 10.276, 5.671], [9.383, 9.387, 5.867], [8.612, 9.686, 11.365], [9.885, 4.254, 12.348], [3.565, 1.387, 11.549], [1.238, 4.073, 5.853], [2.177, 0.593, 8.465], [4.113, 4.438, 7.644], [3.555, 0.686, 14.234], [6.049, 7.687, 5.656], [3.479, 7.382, 10.821], [2.629, 0.649, 5.275], [7.895, 9.549, 9.917], [7.172, 1.737, 12.352], [6.734, 9.429, 7.657], [9.28, 9.691, 7.472], [1.032, 0.646, 7.343], [7.851, 3.956, 8.843], [1.461, 2.985, 11.504], [1.638, 10.211, 12.519], [10.432, 10.447, 5.174], [4.257, 4.004, 6.087], [7.987, 0.319, 12.346], [8.942, 4.802, 14.748], [1.091, 9.668, 11.096], [10.081, 10.22, 10.99], [0.467, 5.274, 8.485], [4.294, 0.531, 12.726], [6.4, 7.17, 16.281], [3.48, 1.179, 18.356], [6.55, 6.152, 5.97], [5.433, 9.784, 24.014], [7.898, 8.365, 22.672], [2.883, 9.908, 24.127], [2.391, 10.371, 16.495], [3.746, 6.32, 20.095], [0.103, 1.172, 22.135], [7.203, 2.844, 17.912], [10.406, 9.936, 24.17], [9.734, 1.361, 23.817], [3.714, 7.125, 16.428], [0.196, 8.396, 22.17], [3.78, 3.068, 20.047], [9.501, 4.699, 23.684], [5.56, 7.902, 18.508], [8.86, 10.143, 20.496], [8.896, 7.153, 16.586], [6.285, 2.915, 19.733], [0.29, 4.684, 22.075], [2.994, 6.565, 24.055], [7.922, 4.513, 22.5], [4.905, 1.309, 19.974], [0.498, 3.024, 23.964], [8.367, 6.391, 24.145], [6.654, 9.969, 22.444], [2.859, 8.259, 18.661], [3.332, 4.747, 18.09], [5.35, 4.916, 22.018], [2.041, 6.342, 18.563], [5.462, 1.309, 22.209], [4.396, 8.221, 20.108], [4.137, 8.248, 23.566], [1.827, 3.02, 22.438], [9.88, 8.182, 20.189], [2.65, 8.274, 22.151], [1.539, 9.971, 22.521], [9.078, 6.64, 21.466], [4.189, 1.061, 23.818], [10.109, 1.392, 20.096], [0.947, 4.615, 19.104], [9.56, 8.04, 23.722], [0.307, 6.451, 24.026], [5.366, 8.162, 21.907], [2.728, 4.813, 22.211], [8.494, 1.288, 18.721], [5.715, 1.752, 24.826], [2.164, 3.031, 18.643], [0.669, 1.329, 18.195], [8.585, 2.971, 24.526], [6.863, 6.34, 22.628], [9.793, 5.033, 20.304], [7.973, 0.881, 23.096], [1.363, 2.452, 20.411], [4.257, 4.948, 23.72], [7.368, 6.513, 18.192], [2.0, 5.857, 14.396], [3.682, 10.099, 20.201], [3.134, 2.852, 16.517], [3.414, 3.025, 23.889], [0.978, 10.028, 20.37], [6.68, 6.066, 20.091], [8.34, 4.618, 17.678], [5.486, 6.777, 24.002], [2.667, 1.156, 22.297], [1.621, 6.475, 22.457], [5.066, 4.746, 19.947], [2.729, 8.423, 14.367], [5.946, 4.304, 24.506], [0.322, 8.755, 15.295], [2.071, 10.082, 18.66], [6.291, 10.1, 20.449], [4.088, 0.969, 16.309], [6.775, 2.818, 23.587], [5.12, 9.688, 16.271], [10.198, 1.781, 16.518], [9.139, 10.112, 16.697], [0.35, 3.386, 16.673], [9.235, 6.555, 19.036], [7.572, 10.281, 19.139], [4.463, 4.065, 16.708], [3.229, 6.834, 14.597], [9.204, 3.152, 20.279], [6.175, 0.714, 18.359], [0.933, 6.258, 16.95], [9.883, 8.65, 16.683], [4.385, 6.843, 13.239], [0.372, 1.156, 15.09], [9.856, 5.229, 16.41], [0.309, 8.758, 18.246], [8.588, 2.197, 16.353], [7.951, 8.68, 18.688], [5.715, 1.307, 12.941], [1.663, 10.111, 14.526], [7.696, 5.667, 12.565], [5.843, 4.777, 17.924], [5.116, 8.051, 16.799], [4.494, 4.911, 15.364], [5.613, 2.577, 16.598], [1.008, 6.821, 20.341], [4.472, 9.458, 12.306]]}, "structure_after_r2SCAN": {"cell_angstrom": [10.5, 10.5, 30.0], "elements": "Si Si O O Si O Si O Si Si O O O O O O Si O O Si O O Si O O O O O Si O O O O Si O O Si Si O O Si O Si Si O O Si Si O O O O O O Si O O O O O O O Si O O Si O Si Si O O Si O O O O O O Hf O Hf O O O Hf O O O O O O O Hf O O Hf O O O Hf O Hf Hf Hf Hf O Hf O Hf Hf O Hf O O O O O Hf O O Hf Hf O O Hf Hf O O O O O O O O O Hf Hf O O O Hf O Hf Hf O V O O O V V V O O O V O O Sn O O O O Sn O O V O O O O", "tags": "010100001110000111011110010011111110011000011100010101100011100111101110222111122111211111221222111121221221211221212112212121111211122211211112111111111111111111111111111", "positions_angstrom": [[4.026, 0.804, 6.143], [8.534, 4.404, 13.139], [7.85, 9.579, 5.297], [0.994, 8.044, 11.011], [6.425, 9.243, 6.055], [7.815, 1.216, 8.511], [9.622, 6.257, 5.972], [5.628, 2.714, 8.79], [4.581, 7.818, 11.851], [2.782, 2.494, 10.683], [1.574, 5.616, 11.518], [0.784, 2.546, 5.452], [5.471, 4.987, 5.504], [0.204, 5.222, 5.272], [9.85, 6.064, 7.591], [7.988, 6.389, 9.971], [7.172, 2.508, 9.215], [1.906, 10.009, 9.636], [6.724, 6.075, 7.564], [7.141, 5.423, 8.98], [10.496, 4.439, 9.788], [3.676, 3.779, 10.283], [0.618, 4.332, 11.301], [9.876, 7.841, 5.625], [8.093, 5.905, 5.463], [6.076, 7.504, 11.371], [2.8, 4.302, 5.392], [1.184, 4.244, 7.465], [7.57, 6.905, 11.473], [7.171, 2.249, 10.801], [1.577, 6.368, 9.031], [2.242, 1.992, 9.249], [7.75, 2.964, 13.165], [4.72, 4.03, 9.087], [5.706, 5.155, 9.697], [3.598, 0.368, 7.677], [8.024, 10.09, 8.421], [1.96, 6.848, 10.542], [8.509, 8.163, 11.953], [4.524, 2.376, 5.987], [1.084, 0.961, 5.755], [5.212, 10.276, 5.671], [9.383, 9.387, 5.867], [8.615, 9.667, 11.328], [9.898, 4.235, 12.319], [3.635, 1.37, 11.466], [1.238, 4.073, 5.853], [2.177, 0.593, 8.465], [4.113, 4.438, 7.644], [3.562, 0.603, 14.111], [6.049, 7.687, 5.656], [3.491, 7.367, 10.722], [2.629, 0.649, 5.275], [7.848, 9.547, 9.916], [7.199, 1.7, 12.309], [6.734, 9.429, 7.657], [9.28, 9.691, 7.472], [1.032, 0.646, 7.343], [7.865, 3.946, 8.822], [1.516, 3.004, 11.536], [1.626, 10.26, 12.368], [10.432, 10.447, 5.174], [4.257, 4.004, 6.087], [8.052, 0.31, 12.332], [8.883, 4.772, 14.659], [1.076, 9.642, 10.987], [10.068, 10.173, 10.883], [0.467, 5.274, 8.485], [4.333, 0.492, 12.638], [6.337, 7.071, 15.891], [3.15, 1.267, 18.093], [6.55, 6.152, 5.97], [5.192, 9.693, 23.629], [7.657, 8.274, 22.286], [2.642, 9.816, 23.742], [2.372, 10.248, 16.269], [3.62, 6.26, 19.738], [-0.191, 1.104, 21.72], [7.192, 2.96, 17.618], [10.165, 9.844, 23.785], [9.493, 1.27, 23.432], [3.583, 6.964, 16.076], [-0.004, 8.32, 21.837], [3.54, 3.034, 19.956], [9.26, 4.607, 23.299], [5.331, 7.739, 18.096], [8.569, 9.933, 19.999], [8.853, 7.109, 16.304], [6.004, 2.747, 19.297], [0.022, 4.523, 21.65], [2.753, 6.474, 23.67], [7.682, 4.422, 22.115], [4.538, 1.323, 19.704], [0.257, 2.933, 23.579], [8.126, 6.3, 23.76], [6.413, 9.878, 22.059], [2.655, 8.183, 18.325], [3.211, 4.55, 17.802], [5.129, 4.805, 21.644], [1.967, 6.24, 18.306], [5.221, 1.218, 21.823], [4.229, 8.198, 19.723], [3.896, 8.156, 23.18], [1.586, 2.929, 22.053], [9.765, 8.164, 19.91], [2.409, 8.183, 21.766], [1.298, 9.88, 22.136], [8.961, 6.537, 21.22], [3.948, 0.97, 23.433], [9.774, 1.259, 19.692], [0.726, 4.639, 18.822], [9.319, 7.949, 23.337], [0.066, 6.359, 23.641], [5.126, 8.065, 21.545], [2.487, 4.721, 21.825], [8.058, 1.126, 18.31], [5.474, 1.66, 24.441], [1.74, 2.972, 18.118], [0.356, 1.099, 17.846], [8.344, 2.879, 24.141], [6.622, 6.248, 22.242], [9.496, 4.986, 19.908], [7.732, 0.79, 22.711], [1.044, 2.336, 19.953], [4.016, 4.857, 23.334], [7.189, 6.471, 17.823], [1.966, 5.554, 14.145], [3.424, 10.028, 19.839], [3.118, 2.719, 16.056], [3.173, 2.934, 23.503], [0.728, 9.935, 20.043], [6.521, 5.98, 19.78], [8.339, 4.658, 17.516], [5.245, 6.686, 23.616], [2.426, 1.065, 21.911], [1.38, 6.384, 22.072], [4.843, 4.62, 19.574], [2.408, 8.212, 14.023], [5.705, 4.212, 24.121], [0.228, 8.755, 15.07], [1.879, 10.022, 18.32], [5.984, 9.9, 20.064], [4.145, 0.859, 16.205], [6.534, 2.727, 23.201], [5.029, 9.518, 15.845], [9.994, 1.565, 16.164], [9.07, 10.225, 16.253], [0.351, 3.262, 16.655], [8.95, 6.697, 18.795], [7.127, 10.182, 18.668], [4.369, 3.912, 16.364], [3.043, 6.701, 14.322], [8.888, 3.064, 19.705], [5.6, 0.383, 17.919], [0.919, 6.231, 16.64], [9.713, 8.636, 16.371], [4.363, 6.833, 13.141], [0.323, 1.136, 14.771], [9.904, 5.106, 16.228], [0.071, 8.751, 17.916], [8.5, 2.284, 16.017], [7.57, 8.812, 17.819], [5.751, 1.239, 12.888], [1.696, 10.045, 14.327], [7.687, 5.638, 12.485], [5.786, 4.748, 17.607], [5.002, 7.908, 16.366], [4.535, 4.748, 15.03], [5.596, 2.501, 16.355], [0.856, 6.794, 20.004], [4.48, 9.427, 12.193]]}, "run_times": ["melt and quench of 2 cells with the learned potential PET-MAD, 64 runs (171 atoms): 2,137 to 6,844 s each on 4 vCPUs (AMD EPYC, Intel Xeon).", "r²SCAN relaxation, 128 runs (171 atoms): 112 to 1,856 s each on 16 vCPUs (AMD EPYC, Intel Xeon).", "HSE06 single point, 4 runs (171 atoms): 634 to 1,281 s each on 16 vCPUs (AMD EPYC, Intel Xeon)."]}